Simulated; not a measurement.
{"film": "amorphous Ga₂O₃", "defect": "one added H", "method": "Plane-wave PAW DFT in VASP 6.6.1, with the potentials In_d, Ga_d_GW, Zn, O and H, at 450 eV, in a periodic amorphous cell of about 72 metal atoms, made self-consistent at the one k-point (¼, ¼, ¼). Each run begins with a rough one in PBEsol, which in a charged cell gives a BRMIX warning, as it starts from neutral atoms. Every run is a single point at a structure that r²SCAN relaxed in our DFT code, in a cell that a learned potential had quenched. A defect's structure is a minimum from a search about one site. It needn't be the lowest there, nor its charge the stable one. The cell has one defect for about 100 O, and a uniform background cancels any charge. Its O are matched to the perfect film's by the least movement, which also names any vacant site, and a distance from the defect is from the nearest of that site and its H. r²SCAN and LAK are meta-GGAs, and HSE06 is a screened hybrid. A shift is a core electron's binding energy, as XPS sees it, less its element's mean in the perfect cell. An initial-state shift has no hole, and is that of the depth of r²SCAN's 1s level, for the metals too. A shift with the hole comes from the cost in total energy of taking an electron from one atom's O 1s, In 3d, Ga 2p or Zn 2p shell and out of the cell, while the valence electrons relax, without spin, and the atoms and the other core electrons are held. That cost less the 1s level's depth is set against its mean over eight O, or two atoms of that metal, drawn at random from the perfect cell, and the difference is added to the initial-state shift. A defect's cell is aligned with the perfect one on the levels of the half of the atoms that lie furthest from the defect. The atoms described are any hydroxyl's O, the nearest metal to any H on metal and, where electrons are trapped, the nearby metal or pair of metals whose spheres gain most s electrons in r²SCAN. Beside an H, those must also match the metals that hold the electrons in our DFT code. If that leaves no O or no metal, the most changed one is added, which is that within 4 Å whose 1s level the defect moves most, up or down. In, Ga and Zn count as bonded to O within 2.65, 2.35 and 2.5 Å, and to H within 2.45, 2.2 and 2.25, and H to O within 1.3.", "film's_making": "The film is modelled by 8 cubic, periodic and stoichiometric cells of 180 atoms, with no surface and no hydrogen of their own. A learned potential cooled each from a melt, at 10 K/ps from 1,900 to 700 K, at no pressure. r²SCAN relaxed the cells to zero pressure, though a cube keeps a shear stress of about 1 GPa, and aged them: it put a vacancy (neutral, and +2) or a proton at each O, or a hydride beside each metal atom, relaxed, undid that and relaxed again, and kept any form that was over 0.04 eV lower with no O–O or metal–metal bond. A wider search can still find lower ones. A sputtered or ALD film isn't made so, and its structure may differ.", "known_errors": "An initial-state shift can have the wrong sign beside a defect: in our first 450 or so defects, r²SCAN's hole added 0.4 to 1.0 eV at a hydroxyl, and took 0.3 to 1.0 eV from a metal with trapped electrons, 0.2 ± 0.1 from a hydride's metal and 0.1 ± 0.2 from an O beside a vacancy. Beside a charged defect that was alone, with no free carriers, the shifts would be roughly 0.2 eV higher for each positive charge and lower for each negative one, which can be 100% of them, and that isn't added. The few drawn atoms leave the zero of the shifts with a hole unsure by about 0.04 eV, or 8% of a shift of 0.5 eV. In five defects' cells, a cutoff of 600 eV or four k-points moved r²SCAN's shifts by at most 0.01 eV, or 2% of their mean size. Between gases, such shifts were within about 5% of those of PySCF with all electrons, though each metal had only two or three gases. No larger cell was tried, and no second code has repeated a film.", "lab_check": "Against hydroxyls' measured O 1s shifts in eight crystalline hydroxides and oxyhydroxides, r²SCAN's were 14% (0.16 eV) off on average, mostly too small, which passes our bar of 25%. LAK's and HSE06's were 12% off. In amorphous InGaZnO₄, ZnGa₂O₄ and ZnAl₂O₄, seven separations of O 1s from a metal's line, less the same in that metal's own oxide, were 92% (0.23 eV) off in r²SCAN, which misses that bar, though the sources themselves scatter by 0.1 to 0.3 eV. The shifts of metal–metal bonds in GaSe and InSe had the right sign and were 33% too small, but are too few for a test. No shift at a vacancy or a hydride was checked.", "series": "XPS shifts: added H atoms in amorphous Ga₂O₃", "cell": {"name": "cell 8, site 156", "atoms_with_no_defect": "Ga72 O108", "side_Å": 12.96, "film's_density_g/cm³": 5.26}, "charge": "+1", "hydrogen_is": "a hydroxyl", "atoms_within_4_Å_of_the_defect_or_described_below,_by_their_numbers_in_this_cell,_xyz_in_Å": "H 180: 0.00 0.00 0.00; O 164: -0.04 0.86 0.45; O 159: -0.44 -2.07 -0.09; Ga 2: 1.62 1.76 0.29; Ga 68: -1.26 0.86 1.94; Ga 39: 0.31 -2.10 1.66; O 150: -0.94 -0.87 2.45; Ga 14: -2.16 -1.91 -0.66; O 72: 2.92 0.65 -0.12; O 116: 0.14 0.26 -2.99; O 90: 1.26 2.49 -1.46; O 113: 2.04 -1.47 1.96; O 110: -2.61 1.71 0.94; O 91: -2.67 -0.66 -1.87; O 156: -3.06 -1.18 0.87; Ga 21: -1.66 0.65 -3.02; Ga 63: -2.22 2.77 -0.51; O 139: -1.69 2.32 -2.22; Ga 29: 1.71 1.54 -2.93; O 132: 2.32 1.20 2.68; Ga 53: 3.44 -0.31 -1.51; O 136: -0.55 1.88 3.28; Ga 66: 2.93 -2.54 0.74; O 154: 1.43 -3.61 0.70; O 165: -0.78 3.86 -0.18; O 117: 3.17 -2.13 -1.08; O 167: 1.85 3.32 1.24; Ga 45: 0.18 -3.94 -0.64", "about_this_form": ["A wider search in r²SCAN has since found a lower form at this site and charge.", "The film doesn't go back once this defect is undone, so its changes include a lasting rearrangement."], "atoms": [{"line": "O 1s of atom 164", "is": "a hydroxyl's O", "neighbours_(and_how_many_O_each_metal_has)": "Ga at 1.89 Å (4 O), Ga at 1.92 Å (4 O); H at 0.973 Å", "from_the_defect_Å": 0.97, "in_the_perfect_film": "Ga at 1.85 Å (4 O), Ga at 1.88 Å (4 O), Ga at 1.92 Å (5 O)", "moved_from_there_Å": 0.35, "initial-state_shift_in_r²SCAN_eV": 0.89, "of_which_the_change_from_the_perfect_film_eV": 0.92, "shift_with_the_hole_eV": {"r²SCAN": 1.64, "LAK": 1.78, "HSE06": 1.67}}, {"line": "Ga 2p of atom 2", "is": "the most changed metal within 4 Å", "neighbours": "O at 1.77, 1.84, 1.89 and 1.93 Å; nearest metal Ga at 3.11 Å", "from_the_defect_Å": 2.41, "in_the_perfect_film": "O at 1.79, 1.85, 1.85 and 1.91 Å; nearest metal Ga at 3.14 Å", "moved_from_there_Å": 0.13, "initial-state_shift_in_r²SCAN_eV": -0.36, "of_which_the_change_from_the_perfect_film_eV": 0.2, "shift_with_the_hole_eV": {"r²SCAN": -0.3, "LAK": -0.31, "HSE06": -0.32}}], "other_atoms_within_4_Å": {"columns": "the atom (and its neighbours), its distance from the defect in Å, its initial-state shift in r²SCAN, and the change in that from the perfect film, in eV", "rows": ["O 159 (Ga3) 2.11 0.09 -0.21", "Ga 68 (4 O, was 5 O) 2.46 -0.01 0.11", "Ga 39 (5 O, was 4 O) 2.69 0.19 0.07", "O 150 (Ga3) 2.77 -0.24 -0.07", "Ga 14 (4 O) 2.96 0.10 -0.10", "O 72 (Ga2) 3.00 -1.07 0.03", "O 116 (Ga3) 3.00 0.03 0.02", "O 90 (Ga3) 3.15 -0.21 -0.05", "O 113 (Ga3) 3.19 -0.04 -0.40", "O 110 (Ga3) 3.26 0.48 0.01", "O 91 (Ga3) 3.32 0.38 -0.07", "O 156 (Ga3) 3.39 0.17 0.02", "Ga 21 (5 O) 3.51 -0.06 -0.03", "Ga 63 (4 O) 3.58 -0.11 0.00", "O 139 (Ga3) 3.63 -0.12 -0.04", "Ga 29 (5 O) 3.73 0.06 -0.03", "O 132 (Ga3) 3.74 -0.72 -0.01", "Ga 53 (4 O) 3.77 -0.30 0.10", "O 136 (Ga3) 3.82 -0.29 0.00", "Ga 66 (4 O) 3.94 0.28 0.10", "O 154 (Ga3) 3.95 -0.28 0.25", "O 165 (Ga3) 3.95 -0.44 -0.02", "O 117 (Ga3, was Ga4) 3.97 0.43 0.32", "O 167 (Ga3) 3.99 0.03 0.10", "Ga 45 (5 O) 4.00 -0.30 0.06"]}, "initial-state_shifts_in_r²SCAN_of_the_cell's_107_O_other_than_a_hydroxyl's": {"mean_change_from_the_perfect_film_of_the_16_within_4_Å_eV": -0.01, "greatest_eV": {"here": 0.76, "at_the_same_sites_in_the_perfect_film": 0.71}, "number_over_+0.8_eV": {"here": 0, "at_the_same_sites_in_the_perfect_film": 0}}, "rough_addition_to_the_shifts_beside_the_defect_if_it_were_alone,_with_no_background_or_free_carriers,_as_a_point_charge_in_the_film's_calculated_static_permittivity_eV": 0.23, "mean_seconds_for_one_hole_on_16_vCPUs,_with_the_last_two_starting_from_r²SCAN's_orbitals": {"the start in PBEsol": 234, "r²SCAN": 300, "LAK": 344, "HSE06": 2358}, "run_times": ["r²SCAN ground state, with core levels and field gradients, in VASP, 2 runs (180 to 181 atoms): 736 to 820 s each on 16 vCPUs (AMD EPYC).", "single points with a core hole in r²SCAN, then LAK, then HSE06, in VASP, 2 runs (181 atoms): 2,738 to 3,739 s each on 16 vCPUs (AMD EPYC).", "LAK ground state, with core levels and field gradients, in VASP (181 atoms): 636 s on 16 vCPUs (AMD EPYC).", "HSE06 ground state, with core levels and field gradients, in VASP (181 atoms): 2,593 s on 16 vCPUs (AMD EPYC)."]}